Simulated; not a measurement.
{"formula": "TiNi6Cu", "space_group": "P4/mmm", "property": "orbital make-up of the electronic states", "method": {"name": "r²SCAN, with Löwdin's projections of the states", "program": "our DFT code", "known_error": "In our tests on 61 crystals, our DFT code and VASP agreed within 0.05 eV on a centre and 1 point on a share nine times in ten, but another choice of orbitals often changes a share by 10 to 60% of itself, and typically moves a centre by 0.1 eV, or by 0.3 for an early metal's d and 0.7 for a metal's p."}, "notes": ["Our DFT code projects the states on free atoms' orbitals, made orthogonal by Löwdin's method, and our own script averages over energy, so counts and shares are approximate.", "A shell's centre is the mean energy of the middle 80% of its filled states, over all its element's atoms, and its marks are the means around their 10% and 90% points. Its count includes its share of the bonds, so a formally empty shell has one too.", "Energies are from the Fermi level, and states are counted down to −12 eV, or −17 for Ti 3d. A shell may have gaps between its marks, so its centre is a mean and needn't be a level. Weight in a distant band can pull a mark far out, and the centre too.", "Densities of states are of both spins, and are converged to about 5%, except beside narrow peaks and in dips. Those at the Fermi level are averaged over about 0.1 eV, so beside a steep edge they take in its tail.", "The rest of the states lies in shells that aren't named, such as most elements' outer s, or in no orbital, as between the atoms. Most metals' empty p shells aren't projected on, so their neighbours' counts and shares take in part of that weight."], "caution": "The crystal's structure or ground state is in some doubt; see the notes after the results.", "values": {"filled_shells": {"Ti 3d": {"electrons_per_atom": 3.0, "centre_eV": -2.77, "lower_mark_eV": -4.7, "upper_mark_eV": -0.8}, "Ni 3d": {"electrons_per_atom": 8.8, "centre_eV": -2.09, "lower_mark_eV": -3.9, "upper_mark_eV": -0.7}, "Cu 3d": {"electrons_per_atom": 9.7, "centre_eV": -2.88, "lower_mark_eV": -4.4, "upper_mark_eV": -1.1}}, "states_at_the_fermi_level_per_eV_per_atom": 0.79, "mean_states_per_eV_per_atom_in_ranges_from_the_fermi_level": {"−1.5 to 0 eV": 1.83, "−0.3 to 0 eV": 0.7, "0 to 0.3 eV": 0.81, "0 to 1.5 eV": 0.66}, "shares_at_the_fermi_level_percent": {"Ni 3d": 78, "Ti 3d": 6, "Cu 3d": 5, "the rest": 11}, "states_at_the_fermi_level_per_eV_per_atom_of_its_element": {"Ti 3d": 0.39, "Ni 3d": 0.82, "Cu 3d": 0.32}}, "structure": {"cell": {"a": 5.024, "c": 3.505}, "sites": [["Ti", "1a", 0, 0, 0], ["Ni", "2f", 0, 0.5, 0], ["Ni", "4k", 0.2529, 0.2529, 0.5], ["Cu", "1c", 0.5, 0.5, 0]], "relaxed_in": "r²SCAN", "starting_structure": "a calculated one from the Alexandria database"}, "ground_state": {"method": "r²SCAN", "program": "our DFT code", "energy_above_hull_meV_per_atom": 42, "magnetic_order": "ferromagnetic"}, "repeats": [{"of": "the analysis of the shells", "report": ["Our own script projected VASP's r²SCAN states of our DFT code's structure on free atoms' orbitals, made orthogonal by Löwdin's method, so counts and shares are approximate.", "Filled states per atom, of the shells that this analysis covers, with their centre, and in brackets their mean energies around the 10% and the 90% mark: Ti 3d, 3.0 electrons at −2.78 eV (−4.72 to −0.81); Ni 3d, 8.8 electrons at −2.10 eV (−3.95 to −0.71); Cu 3d, 9.7 electrons at −2.89 eV (−4.38 to −1.08).", "Energies are from the Fermi level, and states are counted down to −12 eV, or −17 for Ti 3d. A shell may have gaps between its marks, and a little weight in a distant band can pull either one far out."]}, {"of": "the analysis of the Fermi level", "report": ["Our own script projected VASP's r²SCAN states of our DFT code's structure on free atoms' orbitals, made orthogonal by Löwdin's method, so counts and shares are approximate.", "States at the Fermi level, per eV and per atom of each element: Ti 3d 0.384, Ni 3d 0.800 and Cu 3d 0.316. So the states there are 6% Ti 3d, 77% Ni 3d, 5% Cu 3d and 12% in other orbitals.", "All the states, of both spins, per eV and atom: 0.777 at the Fermi level. Below it they average 0.693 over 0.3 eV and 1.823 over 1.5 eV, and above it 0.810 and 0.665.", "Within 1.5 eV of the Fermi level, and averaged over about 0.1 eV, that density is highest (2.59) at −1.15 eV. It is lowest (0.23) at +0.60 eV."]}], "notes_on_the_results": {"notes": ["Within 1.5 eV of the Fermi level the density of states, per eV and atom and averaged over about 0.1 eV, is highest (2.59) at −1.15 eV. Within 1.5 eV of the Fermi level it is lowest (0.22) at +0.60 eV.", "The remaining notes are on the crystal's structure and ground state.", "DFT often gives a metal weak moments that the real one lacks, so this one's may not be real."]}, "run_times": {"this_property": ["Our DFT code, r²SCAN single point with density of states (8 atoms, 490 k-points, 3,211-point k-mesh for the density of states, spin-polarised): 30 s on 16 vCPUs (AMD EPYC)."]}}